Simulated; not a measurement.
{"material": "amorphous SiO₂/largely crystalline HfO₂ with an oxide layer of 75% Lu and 25% Sn", "family": "dipole layers between amorphous silica and largely crystalline hafnia", "design": {"dopant": "Sn", "codopant": "Lu", "share": 75}, "added_cations_1e14_per_cm2": {"Lu": 5.44, "Sn": 1.81}, "method": "Learned potentials made this structure. NEP89 quenched the two films, and PET-MAD relaxed them, and then, with every mass set to 25 u, melted the middle of the stack at 5000 K, held it at 3200 K for 4.5 ps, cooled it to 1400 K in 9 ps and then to 100 K, and relaxed it. r²SCAN at 500 eV (PAW, Γ point, dipole correction) then relaxed it for up to 12 steps, towards 0.12 eV/Å. Atoms tagged 0 stayed where the potentials put them, and those tagged 2 moved as one body. The undoped stacks' and crystalline oxides' values were calculated beforehand in the DFT code, with the same PAW files. A threshold shift is the vacuum step of a blank, which is the same stack with a layer of HfO₂, less this stack's.", "check_against_measurements": "This method missed its check: for six elements, differences between mean shifts were 0.32 V off, where 0.25 was allowed and predicting no change gives 0.44. That supports a large change's direction, and not its size. The other quantities are unchecked. No measured shift was compared for Lu. No measured shift was compared for Sn.", "limits": "There is no silicon channel, gate metal or fixed charge, and the layer was put at the interface by hand. The potentials have no explicit long-range electrostatics. PET-MAD's energies favour large dipoles more than r²SCAN's do, so it probably exaggerates differences between layers. The slab's free faces can set its gap. The melt's height is fixed by an assumed volume for each oxide, which the added thickness mostly repeats.", "note": "This is one small glass. Its step scatters from glass to glass by 0.6 to 1.2 V, depending on the layer, so only the mean of many is a prediction. A state's shares are as the DFT code divides it among the atoms, and another division would give other shares.", "zero_of_the_shifts": "The blank only adds HfO₂ to HfO₂, which should shift nothing, yet its vacuum step lies 0.26 ± 0.05 V from that of the stack with no layer, for an unknown cause. So the zero of these shifts is unsure by about that much, and those from the blank were mostly more negative than the measured ones.", "threshold_shift_of_all_cells_V": {"mean": -0.332, "standard_error": 0.072, "cells": 120, "mean_from_the_stack_with_no_layer": -0.061}, "r2SCAN": {"vacuum_step_hafnia_less_silica_eV": -1.829, "slab_gap_eV": 1.153, "highest_filled_state_shares": {"O": 0.9, "Si": 0.02, "Hf": 0.02, "Lu": 0.06, "Sn": 0.0}, "lowest_empty_state_shares": {"O": 0.55, "Si": 0.02, "Hf": 0.02, "Lu": 0.01, "Sn": 0.41}, "threshold_shift_V": 0.407, "largest_force_left_eV_per_angstrom": 0.721, "dopants": {"Lu": {"effective_coordination_number": 5.05, "oxygen_bond_angstrom": 2.195, "share_of_its_oxygens_on_Si": 0.44, "share_of_its_oxygens_on_Hf": 0.6}, "Sn": {"effective_coordination_number": 4.33, "oxygen_bond_angstrom": 1.991, "share_of_its_oxygens_on_Si": 0.44, "share_of_its_oxygens_on_Hf": 0.56}}, "Si_O_Si_bridges": 41, "oxygens_on_one_Si": 14, "O_O_bonds": 0}, "structure_from_the_learned_potentials": {"cell_angstrom": [10.5, 10.5, 29.0], "elements": "O O Si O O O O O O Si Si O Si Si Si O O O Si O O O Si O O O Si Si O O Si O O O Si O Si O O Si O O O O O Si O Si O Si Si O O Si Si Si O O O O O Si O O O O Si Si O O O O Hf Hf O Hf O O Hf O Hf O O Hf Hf O Hf O Hf O O O O O O Hf O O O O O Hf O Hf O O Hf Hf O O Hf O O O O O O O O O Hf O O O O Hf O O Hf Hf Hf O O Hf O Hf Hf O O O O O Hf O Lu O O O O O Lu Lu O O O O Sn O O Lu O O Sn Lu Lu", "tags": "100001000111110101000100000111101001000111011101100111001001000100101010111212121111222121222211111122111121212122212122121122121111222222221122111111111111111111111", "positions_angstrom": [[5.338, 4.311, 10.072], [2.27, 1.735, 8.307], [4.449, 5.534, 6.109], [8.019, 7.15, 5.116], [8.524, 3.012, 6.341], [0.915, 4.468, 10.278], [5.318, 6.712, 5.368], [0.569, 9.319, 8.557], [6.514, 10.289, 7.607], [2.886, 0.728, 9.536], [2.348, 6.855, 14.5], [5.676, 8.842, 9.544], [0.028, 1.77, 14.341], [0.426, 1.043, 11.562], [6.81, 8.898, 8.424], [8.537, 4.976, 14.564], [5.598, 1.404, 5.744], [8.325, 9.044, 9.043], [6.651, 0.181, 6.009], [6.735, 7.722, 7.314], [9.37, 0.597, 7.76], [0.928, 1.772, 12.96], [8.494, 4.187, 7.454], [1.124, 5.967, 8.232], [9.398, 8.479, 6.807], [2.342, 7.92, 7.085], [1.857, 1.486, 6.719], [10.026, 3.62, 10.082], [4.357, 0.714, 10.279], [3.155, 7.848, 15.54], [8.75, 6.054, 11.075], [7.057, 4.287, 8.154], [10.003, 5.605, 16.678], [2.818, 5.676, 6.015], [5.484, 4.293, 8.499], [4.678, 6.46, 11.196], [4.62, 2.615, 6.242], [8.17, 0.663, 5.572], [8.886, 5.684, 7.037], [5.697, 0.841, 15.121], [4.873, 1.85, 16.087], [6.383, 1.412, 13.771], [1.88, 10.378, 6.487], [1.55, 8.371, 17.995], [10.146, 2.132, 10.612], [0.94, 6.036, 9.825], [4.791, 5.529, 7.704], [3.376, 7.323, 11.497], [2.407, 5.331, 15.046], [1.972, 9.331, 7.72], [1.638, 6.504, 6.766], [8.942, 4.386, 11.062], [9.864, 10.394, 11.89], [5.885, 5.402, 11.17], [9.27, 1.555, 6.437], [6.573, 7.714, 5.694], [9.918, 6.585, 10.043], [0.367, 1.914, 6.16], [4.869, 4.063, 5.509], [6.32, 10.013, 11.75], [4.868, 2.918, 7.843], [9.285, 6.987, 6.155], [3.149, 9.836, 8.712], [6.19, 4.649, 12.524], [9.59, 3.572, 8.482], [6.321, 9.27, 5.222], [5.087, 9.78, 10.772], [9.541, 9.507, 8.063], [1.769, 0.674, 10.7], [3.066, 2.214, 5.922], [2.112, 6.903, 10.537], [0.346, 6.641, 5.764], [3.206, 1.819, 18.299], [4.668, 4.498, 19.777], [6.541, 7.957, 16.49], [3.062, 0.768, 22.346], [0.406, 0.461, 15.231], [8.311, 9.86, 21.868], [3.08, 7.092, 18.632], [6.56, 7.455, 23.881], [8.077, 9.188, 16.47], [6.252, 5.748, 20.121], [0.149, 3.136, 15.266], [10.015, 1.808, 18.694], [10.061, 6.016, 22.358], [3.057, 4.642, 23.831], [8.315, 3.351, 23.454], [10.237, 8.496, 19.793], [4.813, 8.603, 23.452], [3.009, 8.512, 20.101], [1.313, 7.132, 22.065], [4.81, 1.886, 22.061], [4.812, 7.134, 22.063], [3.059, 9.892, 23.814], [7.028, 5.315, 17.344], [8.375, 9.38, 19.834], [10.241, 2.988, 20.222], [4.726, 8.158, 18.301], [9.928, 8.338, 16.5], [10.293, 5.896, 19.98], [10.06, 7.454, 23.88], [3.062, 6.015, 22.358], [4.638, 0.382, 18.228], [1.095, 4.36, 19.768], [6.806, 3.414, 15.565], [0.626, 3.339, 17.996], [6.561, 6.018, 22.355], [4.828, 9.639, 19.782], [10.065, 2.201, 23.874], [5.244, 3.046, 18.482], [8.312, 8.606, 23.452], [8.974, 1.768, 13.823], [8.316, 4.61, 21.875], [1.316, 1.886, 22.056], [1.307, 9.857, 21.867], [6.599, 0.509, 20.12], [6.564, 9.898, 23.824], [6.556, 8.463, 19.942], [4.817, 9.858, 21.868], [10.066, 4.644, 23.832], [1.388, 9.754, 19.742], [3.062, 2.198, 23.881], [8.507, 10.482, 18.15], [3.054, 5.796, 20.239], [4.807, 4.608, 21.875], [4.811, 3.351, 23.456], [2.958, 3.276, 16.852], [6.562, 4.644, 23.826], [8.398, 4.265, 16.458], [6.395, 6.94, 18.42], [10.319, 7.062, 18.253], [1.384, 0.702, 18.201], [8.31, 7.135, 22.063], [10.063, 0.766, 22.348], [6.561, 2.204, 23.877], [1.312, 8.601, 23.452], [6.561, 0.769, 22.349], [3.064, 7.452, 23.884], [10.061, 9.896, 23.823], [8.313, 1.886, 22.061], [3.064, 0.562, 20.218], [2.932, 3.248, 19.71], [1.314, 3.35, 23.454], [1.312, 4.606, 21.872], [6.619, 1.395, 18.023], [2.954, 6.966, 13.018], [10.063, 0.413, 20.23], [4.829, 10.007, 14.843], [8.42, 2.657, 17.798], [7.203, 6.209, 10.576], [7.445, 3.365, 13.566], [9.318, 6.947, 14.444], [0.878, 7.531, 14.501], [8.323, 7.727, 18.348], [1.608, 5.733, 18.031], [6.963, 0.364, 16.121], [5.263, 8.05, 14.716], [8.218, 8.907, 14.467], [3.834, 8.873, 11.388], [5.014, 3.994, 16.513], [9.011, 6.778, 12.451], [4.507, 5.633, 18.049], [1.299, 4.354, 16.4], [8.012, 10.425, 12.936], [1.264, 9.209, 15.921]]}, "structure_after_r2SCAN": {"cell_angstrom": [10.5, 10.5, 29.0], "elements": "O O Si O O O O O O Si Si O Si Si Si O O O Si O O O Si O O O Si Si O O Si O O O Si O Si O O Si O O O O O Si O Si O Si Si O O Si Si Si O O O O O Si O O O O Si Si O O O O Hf Hf O Hf O O Hf O Hf O O Hf Hf O Hf O Hf O O O O O O Hf O O O O O Hf O Hf O O Hf Hf O O Hf O O O O O O O O O Hf O O O O Hf O O Hf Hf Hf O O Hf O Hf Hf O O O O O Hf O Lu O O O O O Lu Lu O O O O Sn O O Lu O O Sn Lu Lu", "tags": "100001000111110101000100000111101001000111011101100111001001000100101010111212121111222121222211111122111121212122212122121122121111222222221122111111111111111111111", "positions_angstrom": [[5.32, 4.298, 10.08], [2.27, 1.735, 8.307], [4.449, 5.534, 6.109], [8.019, 7.15, 5.116], [8.524, 3.012, 6.341], [0.764, 4.567, 10.364], [5.318, 6.712, 5.368], [0.569, 9.319, 8.557], [6.514, 10.289, 7.607], [2.881, 0.746, 9.513], [2.233, 7.075, 14.355], [5.67, 8.877, 9.546], [-0.219, 1.964, 14.131], [0.39, 1.081, 11.485], [6.81, 8.898, 8.424], [8.342, 5.127, 14.248], [5.598, 1.404, 5.744], [8.32, 9.054, 9.053], [6.651, 0.181, 6.009], [6.735, 7.722, 7.314], [9.37, 0.597, 7.76], [0.847, 1.804, 12.901], [8.494, 4.187, 7.454], [1.124, 5.967, 8.232], [9.398, 8.479, 6.807], [2.342, 7.92, 7.085], [1.857, 1.486, 6.719], [9.917, 3.678, 10.084], [4.361, 0.765, 10.249], [2.983, 8.068, 15.498], [8.571, 6.141, 10.875], [7.057, 4.287, 8.154], [9.728, 5.765, 16.343], [2.818, 5.676, 6.015], [5.484, 4.293, 8.499], [4.394, 6.524, 10.855], [4.62, 2.615, 6.242], [8.17, 0.663, 5.572], [8.886, 5.684, 7.037], [5.383, 1.099, 14.609], [4.69, 2.05, 15.691], [6.186, 1.622, 13.346], [1.88, 10.378, 6.487], [1.198, 8.451, 17.722], [10.066, 2.198, 10.623], [0.791, 6.096, 9.795], [4.791, 5.529, 7.704], [3.225, 7.453, 11.387], [2.259, 5.559, 14.876], [1.972, 9.331, 7.72], [1.638, 6.504, 6.766], [8.728, 4.453, 10.977], [9.837, 10.413, 11.778], [5.685, 5.579, 11.034], [9.27, 1.555, 6.437], [6.573, 7.714, 5.694], [9.732, 6.579, 9.809], [0.367, 1.914, 6.16], [4.869, 4.063, 5.509], [6.105, 9.856, 11.871], [4.868, 2.918, 7.843], [9.285, 6.987, 6.155], [3.149, 9.836, 8.712], [5.911, 5.061, 12.511], [9.59, 3.572, 8.482], [6.321, 9.27, 5.222], [4.997, 9.795, 10.724], [9.541, 9.507, 8.063], [1.752, 0.729, 10.672], [3.066, 2.214, 5.922], [1.808, 7.017, 10.706], [0.346, 6.641, 5.764], [2.816, 1.944, 18.033], [4.294, 4.586, 19.468], [6.156, 7.878, 15.804], [2.698, 0.921, 22.001], [-0.046, 0.716, 15.158], [7.948, 10.012, 21.522], [2.772, 7.217, 18.314], [6.196, 7.608, 23.536], [7.795, 9.232, 16.138], [5.91, 5.847, 19.794], [-0.075, 3.388, 14.926], [9.65, 1.933, 18.305], [9.697, 6.168, 22.012], [2.694, 4.794, 23.486], [7.951, 3.504, 23.109], [9.803, 8.639, 19.41], [4.449, 8.755, 23.106], [2.698, 8.659, 19.741], [0.949, 7.284, 21.72], [4.446, 2.039, 21.715], [4.448, 7.287, 21.718], [2.696, 10.045, 23.469], [6.742, 5.457, 17.041], [7.972, 9.573, 19.489], [9.83, 3.12, 19.834], [4.449, 8.296, 17.916], [9.664, 8.507, 16.197], [9.929, 6.026, 19.612], [9.696, 7.607, 23.535], [2.698, 6.168, 22.012], [4.226, 0.498, 17.822], [0.71, 4.462, 19.462], [6.535, 3.62, 15.186], [0.374, 3.39, 17.656], [6.197, 6.171, 22.009], [4.492, 9.786, 19.431], [9.702, 2.354, 23.529], [4.899, 3.147, 18.152], [7.948, 8.758, 23.107], [8.773, 1.956, 13.512], [7.953, 4.763, 21.529], [0.952, 2.038, 21.71], [0.943, 10.01, 21.522], [6.244, 0.632, 19.684], [6.2, 10.05, 23.478], [6.223, 8.571, 19.63], [4.453, 10.011, 21.523], [9.702, 4.796, 23.486], [1.018, 9.854, 19.427], [2.698, 2.351, 23.536], [8.097, 10.605, 17.702], [2.739, 5.945, 19.898], [4.443, 4.76, 21.53], [4.447, 3.504, 23.11], [2.678, 3.366, 16.518], [6.198, 4.797, 23.48], [8.1, 4.419, 16.128], [6.038, 6.989, 18.187], [9.979, 7.179, 17.936], [1.042, 0.721, 17.813], [7.946, 7.287, 21.718], [9.7, 0.919, 22.002], [6.198, 2.357, 23.532], [0.948, 8.754, 23.107], [6.198, 0.922, 22.004], [2.7, 7.604, 23.538], [9.697, 10.048, 23.477], [7.949, 2.038, 21.716], [2.695, 0.708, 19.857], [2.569, 3.398, 19.403], [0.95, 3.503, 23.108], [0.948, 4.759, 21.527], [6.221, 1.502, 17.566], [3.218, 7.292, 13.067], [9.684, 0.551, 19.845], [4.203, 10.45, 14.212], [8.079, 2.751, 17.371], [7.018, 6.338, 10.425], [7.264, 3.602, 13.181], [9.21, 7.061, 14.174], [0.804, 7.78, 14.247], [7.89, 7.881, 17.833], [1.292, 5.845, 17.729], [6.384, 0.195, 15.631], [4.761, 8.719, 14.824], [8.103, 9.01, 14.188], [3.658, 8.982, 11.246], [4.715, 4.169, 16.169], [8.914, 6.931, 12.195], [4.199, 5.753, 17.731], [1.059, 4.5, 16.125], [7.935, 10.525, 12.693], [0.925, 9.521, 15.778]]}, "run_times": ["melt and quench of 2 cells with the learned potential PET-MAD, 64 runs (165 atoms): 3,863 to 7,156 s each on 4 vCPUs (AMD EPYC).", "r²SCAN relaxation, 128 runs (165 atoms): 141 to 1,082 s each on 16 vCPUs (AMD EPYC, Intel Xeon).", "HSE06 single point, 4 runs (165 atoms): 471 to 678 s each on 16 vCPUs (AMD EPYC)."]}